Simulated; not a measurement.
{"material": "amorphous Nb₀.₅Y₀.₅O₁.₇₁N₀.₁₉ on AlGaAs₂", "family": "amorphous insulators on silicon, germanium and other cubic channels", "design": {"channel": "AlGaAs2", "host": "Y", "guest": "Nb", "share": 0.5, "nitrogen": 0.1}, "what": "band alignment of amorphous Nb₀.₅Y₀.₅O₁.₇₁N₀.₁₉ and AlGaAs₂(001), as the mean of 10 stacks", "method": "A stack is periodic, with two abrupt interfaces on AlGaAs₂(001), and has no native oxide, interlayer, hydrogen or fixed charge. Both of the channel's faces end in Al and Ga. The insulator has just enough extra anions to take the electrons of the faces' cut bonds. The channel is an unstrained, ordered cell of eight atoms, and not a random alloy. The insulator was melted and quenched between the faces by the learned potential PET-MAD, with every mass set to 25 u, under restraints that keep the channel whole, its back bonds free of anions, the anions apart and the film unpolarised. Then r²SCAN relaxed it for up to about eight steps at one k-point, with the channel's inner planes held, and lined up the two sides by the potentials at their atoms. The insulator's edges are medians over 6 cells of the glass alone, which PET-MAD quenched and r²SCAN relaxed. They are from PBE0 with 1/ε∞ of exact exchange, in one snapshot of PET-MAD's zero-point and 300 K vibrations. The channel's edges are HSE06's at r²SCAN's lattice, with the valence edge raised as spin–orbit coupling raises r²SCAN's. The code is our DFT code, but for the channel's lattice and spin–orbit shift and the glass's ε∞, which are VASP's. The optical permittivity is from r²SCAN in VASP.", "check_against_measurements": {"summary": "This method failed its check, against internal photoemission from one group on 12 channels and photoemission from seven groups on silicon. Between channels, a change in the insulator's conduction edge over the channel's valence edge was 0.68 eV off (root mean square), where 0.5 was allowed and predicting no change gives 0.70. A change of insulator was 0.69 eV off for electrons, against 0.64, and 0.87 for holes, against 0.92. Without silica, both were about twice as far off as predicting no change. Against internal photoemission, the conduction edges of insulators other than silica lay 0.5 eV too low on silicon, on average, and 0.5 eV too high on germanium. Barriers for holes were 0.7 eV too high on average, and Al₂O₃'s and HfO₂'s on silicon 0.9 to 2.3 eV too high. Nine of the alloy channels weren't compared, SiGe among them. The channel's gap, which the barrier for electrons subtracts, is unchecked, as are the density, the permittivity and the bonds.", "properties": {}}, "caveats": ["The potential feels no long-range field, and it sets where the ions near the interface end up, and so the interface's dipole. Melting eight pairs again in r²SCAN moved their mean barriers by up to 0.7 eV, and the standard errors leave that out.", "A stack has a gap if r²SCAN gives it over 0.3 eV at its one k-point. The others are averaged in, and the mean is unsound if they are the majority.", "By our own rule, a cell is partly crystallised if its cations' strongest Bragg peak is over half a perfect crystal's. Glassy ones have 0.15 to 0.4 of it, and some lie between.", "The hybrid's gaps of these glasses can miss those of real films by about 2 eV either way. Silica's is 9.9 eV against a measured 8.9 (Afanas'ev and Stesmans, 2000)."], "percent_of_stacks_with_a_gap": 100.0, "channel_gap_ev": 1.736, "values": {"electron_barrier_ev": 0.143, "hole_barrier_ev": 2.723, "insulator_gap_ev": 4.601}, "standard_errors_of_sampling": {"electron_barrier_ev": 0.113, "hole_barrier_ev": 0.071, "insulator_gap_ev": 0.08}, "standard_deviation_between_stacks_ev": 0.188, "with_the_glass_edges_from": {"r2scan": {"electron_barrier_ev": -0.312, "hole_barrier_ev": 1.878}, "hse06": {"electron_barrier_ev": 0.01, "hole_barrier_ev": 2.493}, "dielectric_dependent_pbe0_at_rest": {"electron_barrier_ev": 0.296, "hole_barrier_ev": 2.762}}, "partly_crystallised_but_counted_with_the_rest": {"stacks": "0 of 10", "cells_of_the_glass": "0 of 6"}, "definitions": "The barrier for holes is the channel's valence edge less the insulator's, and that for electrons is the insulator's conduction edge less the channel's. By our own rule, the glass's valence edge passes over one filled level for every 20 anions, which in oxides usually puts it 0.2 to 0.7 eV under the highest, and with nitrogen can put it further. Its conduction edge passes over up to as many empty levels that are spread over fewer than ten atoms.", "run_times": ["r²SCAN and HSE06 on the channel's crystal in our DFT code (8 atoms): 41 s on 16 vCPUs (AMD EPYC).", "melt, quench and vibrations of the glass with PET-MAD, 6 runs (99 atoms): 1,656 to 3,267 s each on 4 vCPUs (AMD EPYC).", "r²SCAN relaxation of the glass in our DFT code, 6 runs (99 atoms): 288 to 817 s each on 16 vCPUs (AMD EPYC, Intel Xeon).", "levels of the glass in our DFT code, once with HSE06 and twice with dielectric-dependent PBE0, 6 runs (99 atoms): 209 to 540 s each on 16 vCPUs (AMD EPYC, Intel Xeon).", "melt and quench of the insulator on the channel with PET-MAD, 10 runs (227 atoms): 966 to 1,343 s each on 16 vCPUs (AMD EPYC).", "r²SCAN relaxation of the stack in our DFT code, 10 runs (227 atoms): 185 to 435 s each on 16 vCPUs (AMD EPYC, Intel Xeon)."]}